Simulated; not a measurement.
{"formula": "Y2Sc3S6", "space_group": "C2/m", "property": "optical response and colour of a metal", "method": {"name": "r²SCAN", "program": "dft", "known_error": "In our tests on 21 metals, its reflectance near 633 nm missed the measured one by 4 percentage points in the median, but by 19 to 28 in copper, TiN and AuAl₂, and in an earlier test by 38 in VN."}, "notes": ["The spectrum is that of independent particles, without local fields or spin–orbit coupling. The free electrons' damping isn't calculated, but taken as 0.1 eV. The transitions between bands are smeared by 0.1 eV, and their lifetimes, which would smooth peaks and dips, are left out.", "A reflectance is a flat surface's at normal incidence, and the colour is that of its mirror reflection in daylight. They and ε are means over polarisations. The film is free-standing and has that mean ε, and the sunlight is AM1.5G. The sphere is far smaller than the wavelength, and a value for a range is a mean over photon energy. The dip is the lowest clear local minimum from 390 to 750 nm, and its place is only rough.", "The lowest plasmon is taken as the first energy at which ε₁ rises through zero with an ε₂ under 2, or under 5 if that zero is sharp. The strongest peak of energy loss can lie far higher."], "structure": {"cell": {"a": 6.499, "b": 11.231, "c": 6.595, "beta": 109.18}, "sites": [["Y", "4g", 0, 0.1661, 0], ["Sc", "2c", 0, 0, 0.5], ["Sc", "4h", 0, 0.3368, 0.5], ["S", "4i", 0.2569, 0, 0.261], ["S", "8j", 0.2453, 0.1661, 0.7344]], "relaxed_in": "r²SCAN", "starting_structure": "a calculated one from the Alexandria database"}, "values": {"unscreened_plasma_energy_of_free_electrons_eV": 4.25, "least_unscreened_plasma_energy_over_polarisations_eV": 3.84, "polarisation_of_plasmon_and_onset": "in the direction in which the crystal conducts best", "lowest_plasmon_eV": 2.07, "interband_onset_eV": null, "width_of_clear_window_above_plasmon_eV": 0.0, "reflectance_percent": {"450 nm": 10, "550 nm": 7, "633 nm": 26, "650 nm": 31}, "permittivity_at_633_nm": {"ε1": -0.41, "ε2": 1.9}, "dip_in_reflectance": {"wavelength_nm": 520, "reflectance_percent": 6}, "interband_ε2": {"0.5 eV": 2.3, "0.75 eV": 19, "1 eV": 9.7, "1.25 eV": 4.2, "1.5 eV": 2.3, "2 eV": 1.6, "3 eV": 0.81, "5 eV": 6.6}, "plasmonic_quality_−ε1/ε2_at_633_nm": 0.21, "colour_CIELAB": {"L*": 39, "a*": 30, "b*": 2, "C*": 31}, "sunlight_absorbed_by_an_opaque_piece_percent": 54, "daylight_through_a_10_nm_film_percent": 86, "width_of_hyperbolic_range_eV": 0.0, "absorption_of_a_small_sphere_in_water_um2_per_um3": {"400 to 700 nm": 15, "700 to 1350 nm": 28}, "mean_interband_ε2_from_800_to_2500_nm": 8.6}, "ground_state": {"method": "r²SCAN", "program": "dft", "energy_above_hull_meV_per_atom": 3, "magnetic_order": "none"}, "notes_on_the_results": {"notes": ["The free electrons' plasma energy is 4.25 eV (4.7 at 46° from c, 4.2 along b and 3.8 at 27° from a). The plasmon is given for light polarised in the direction in which the crystal conducts best. With the transitions between bands, the lowest plasmon lies at 2.07 eV, where that polarisation's ε₁ rises through zero and ε₂, with the free electrons' part, is 1.7.", "Up to 8 eV, the mean ε₂ of the transitions between bands has local peaks of 20 at 0.8 eV and 8.0 at 5.5 eV. For light polarised in the direction in which the crystal conducts best, the ε₂ of the transitions between bands is already over 1 at 0.3 eV, the lowest energy that is looked at, so no onset is given. But it falls under 1 higher up. Counting only energies below 5 eV, it stays there longest from 2.60 eV, and that stretch ends at 3.03 eV. It is over 1 at the plasmon, so no clear window, in which it would stay under 1, opens there.", "At 633 nm, depending on the polarisation, the reflectance runs from 22 to 29%, a contrast of 8 points by the unrounded values.", "Between 0.5 and 5 eV, a small sphere of it in water absorbs with its most prominent peak at 1.66 eV, where its cross-section for each volume is 72 μm² per μm³ and ε is −3.3 + 2.1i for the polarisation that absorbs most. The sphere's plasmon needs ε₁ near −3.5 and a small ε₂.", "From 1.97 eV to 2.07 eV, ε₁ is negative for one polarisation and positive for another. But to count as hyperbolic it has to be larger in size than ε₂ in both, and no such range is 0.05 eV wide. Within that stretch it comes nearest at 2.03 eV, where ε is −0.25 + 1.7i at 54° from a and 0.33 + 1.9i at 35° from c."]}, "run_times": {"this_property": ["r²SCAN single point with independent-particle optics (11 atoms, 256 k-points, 128-point k-mesh for the optics, 138 bands, k·p interpolation between the k-points): 34 s on 16 vCPUs (AMD EPYC)."]}}